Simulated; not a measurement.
{"formula": "Ca6SnO8", "space_group": "Fm-3m", "property": "electronic permittivity and Born charges", "method": {"name": "HSE06 perturbation theory, with the ions held, on the structure from r²SCAN", "program": "dft", "known_error": "In our tests of HSE06 on 19 crystals without moments, the electronic permittivity was typically 2% from the measured one, and at worst 35% too low."}, "notes": ["The indices and the reflectance, at normal incidence, hold well below the gap and above the vibrations, and the polarisability is by Clausius and Mossotti's relation.", "Tensors have x along a and y in the plane of a and b, and a Born tensor is that of the atom at its site's listed position, with a row for each direction of the field. An element's sites are numbered in the structure's order.", "The structure's stability wasn't tested in HSE06.", "The values leave out spin–orbit coupling.", "The remaining notes are on the crystal's structure and ground state.", "The gap in r²SCAN is typically 20 to 30% too narrow, by our tests."], "structure": {"cell": {"a": 9.522}, "sites": [["Ca", "24d", 0, 0.25, 0.25], ["Sn", "4a", 0, 0, 0], ["O", "8c", 0.25, 0.25, 0.25], ["O", "24e", 0.2208, 0, 0]], "relaxed_in": "r²SCAN", "starting_structure": "a calculated one, made by putting other elements into a structure from the Materials Project or the Crystallography Open Database and relaxing it with the learned potential PET-OMat"}, "values": {"electronic_permittivity": 3.18, "refractive_index": 1.78, "principal_refractive_indices": [1.782, 1.782, 1.782], "birefringence": 0.0, "reflectance_below_the_gap": 0.079, "electronic_polarisability_Å3_per_formula_unit": 21.7, "electronic_permittivity_tensor": [[3.18, 0, 0], [0, 3.18, 0], [0, 0, 3.18]], "born_charges_e": [{"site": "Ca", "mean": 2.3, "tensor": [[2.35, 0, 0], [0, 2.28, 0.57], [0, 0.57, 2.28]]}, {"site": "Sn", "mean": 3.54}, {"site": "O1", "mean": -2.26}, {"site": "O2", "mean": -2.14, "tensor": [[-2.12, 0, 0], [0, -2.15, 0], [0, 0, -2.15]]}]}, "ground_state": {"method": "r²SCAN", "program": "dft", "energy_above_hull_meV_per_atom": 14, "magnetic_order": "none"}, "run_times": {"this_property": ["HSE06 single point (15 atoms, 16 k-points): 7 s on 16 vCPUs (AMD EPYC).", "HSE06 DFPT permittivity and Born charges with their ground state (15 atoms, 16 k-points): 2.3 min on 16 vCPUs (AMD EPYC).", "Together these used 39 vCPU-minutes."]}}